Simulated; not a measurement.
{"material": "amorphous Ta₆₃La₃₇ oxide", "family": "amorphous high-κ oxides", "design": {"base": "Ta", "second": "La", "second_percent": 37, "third": null, "third_percent": 0, "fourth": null, "fourth_percent": 0, "nitrogen": 0}, "nominal_atomic_percent": {"La": 11.82, "O": 68.05, "Ta": 20.13}, "method": "One cell of this glass, which learned potentials quenched from the melt and DFT then relaxed. One cell's values scatter about the glass's. Springs kept the hot anions from pairing. So fast a quench leaves more disorder than a real glass has, and the composition may really crystallise or unmix. VASP then calculated the cells in r²SCAN+rVV10 at one k-point, without spin. A cell counts as relaxed if no force is over 0.15 eV/Å. A learned potential proposes how the ions follow a strain or a field, and directions in which it slides are pinned. That can leave one cell's modulus a fifth too high. The moduli are Voigt's averages, an upper bound. Neighbours are counted within 1.32 times the cation's usual distance to its three nearest anions, and their means are over the cations. The mean bond length averages each kind of bond's median. The formation energy is from the elements' crystals and molecules, whose runs had their own cutoff and k-meshes, with no correction. The electrons' responses are plain r²SCAN's. The spectrum is of independent electrons on a finer mesh, with the empty bands raised by HSE06's shift. Tauc's line is fitted where α is 30,000 to 200,000 per cm, and no gap is given where it ends well below the cells' lowest transitions. The index is at 633 nm, from ε∞ in a finite field, with that spectrum's dispersion.", "check_against_measurements": {"summary": "Against measurements on dense films and bulk glasses of oxides and oxynitrides, this method's mean error, and its root-mean-square error in a change, were: density 1% low and 5% (45 cases); Young's modulus 18% low and 21% (29 cases); index 1% high and 3% (34 cases); dielectric constant κ 3% low and 37% (76 cases); Tauc gap 13% low and 23% (31 cases, and 1 with no value). Over amorphous materials of all sorts, they were 1% high and 2% for 50 bond lengths, and 1% high and 13% for 53 coordination numbers. No formation energy or thermal conductivity was compared.", "properties": {"density": {"bar": "met", "least_change_taken_as_resolved": "12%"}, "Young's modulus": {"bar": "missed, with an error in a change of 21% (23% among films), against a bar of 11% and 64% for predicting no change", "least_change_taken_as_resolved": "26%"}, "refractive index": {"bar": "missed, with an error in a change of 4.1% among films, against a bar of 3.5% and 19% for predicting no change", "least_change_taken_as_resolved": "7%"}, "dielectric constant κ": {"bar": "missed, with an error in a change of 37% (45% among films), against a bar of 15% and 90% for predicting no change", "least_change_taken_as_resolved": "57%"}, "Tauc gap": {"bar": "missed, with an error in a change of 23%, against a bar of 9% and 39% for predicting no change", "least_change_taken_as_resolved": "26%"}, "mean bond length": {"bar": "missed, with an error in a change of 2.7% among films, against a bar of 2% and 22% for predicting no change", "least_change_taken_as_resolved": "4%"}, "mean coordination number": {"bar": "missed, with an error in a change of 13% (15% among films), against a bar of 10% and 69% for predicting no change", "least_change_taken_as_resolved": "17%"}}}, "known_limit": "In the comparison with measurements, five of nine films with much La or Zr had a calculated κ of 1.6 to 1.8 times the measured one, though two of LaLuO₃ had a third too little. So a rise in κ that comes from adding either may not be real.", "atoms_in_the_cell": {"La": 12, "O": 68, "Ta": 20}, "density_g_per_cm3": 7.426, "youngs_modulus_gpa": 80.908, "mean_coordination": 6.438, "mean_bond_length_angstrom": 2.209, "formation_energy_ev_per_atom": -3.343, "bulk_modulus_gpa": 74.811, "shear_modulus_gpa": 30.653, "failures": [], "structure_from_the_learned_potential": {"cubic_cell_side_angstrom": 11.321, "positions_angstrom": {"La": [[11.099, 3.31, 6.655], [10.898, 6.344, 1.923], [2.599, 0.528, 10.612], [2.991, 4.99, 10.87], [5.8, 2.236, 4.883], [9.801, 0.61, 9.763], [3.362, 7.643, 2.973], [2.212, 0.303, 5.331], [8.334, 7.795, 10.089], [2.931, 8.707, 7.318], [6.368, 9.651, 5.566], [11.276, 2.014, 2.183]], "O": [[3.994, 10.102, 5.94], [9.857, 2.915, 8.752], [4.512, 2.295, 7.268], [0.356, 10.42, 9.793], [0.975, 10.05, 6.768], [4.052, 0.847, 3.797], [3.419, 7.097, 0.724], [5.013, 0.54, 9.766], [2.021, 7.541, 9.665], [6.315, 0.338, 6.894], [6.313, 0.048, 3.925], [1.751, 1.822, 7.294], [5.991, 5.004, 6.687], [2.286, 3.137, 1.102], [3.248, 9.847, 9.361], [9.563, 5.178, 10.009], [5.465, 9.039, 3.076], [7.485, 4.964, 1.221], [10.56, 2.48, 4.517], [1.864, 9.276, 0.249], [8.995, 1.337, 0.688], [10.284, 8.26, 5.933], [6.512, 9.246, 9.535], [3.907, 5.869, 4.751], [6.647, 11.102, 1.312], [3.049, 10.002, 2.761], [10.888, 7.575, 8.657], [10.589, 10.43, 1.448], [1.591, 0.498, 1.4], [8.82, 6.77, 2.784], [6.515, 4.479, 4.209], [3.088, 2.704, 9.682], [4.438, 3.431, 3.115], [0.09, 2.242, 10.816], [1.832, 2.145, 3.675], [4.63, 7.299, 9.547], [7.8, 3.232, 10.484], [10.503, 0.792, 6.518], [8.323, 7.441, 7.676], [1.035, 4.16, 8.776], [9.226, 4.977, 7.275], [8.87, 10.532, 5.435], [7.991, 2.144, 5.521], [2.266, 4.211, 6.288], [5.112, 7.39, 6.811], [4.865, 4.431, 0.649], [4.205, 0.902, 1.289], [0.526, 10.874, 3.842], [4.744, 9.772, 0.298], [6.901, 7.446, 4.738], [6.968, 5.655, 9.178], [9.952, 3.858, 1.417], [0.061, 5.723, 6.045], [0.664, 5.164, 0.054], [7.413, 0.628, 9.489], [7.087, 7.802, 0.748], [9.546, 10.024, 8.238], [8.401, 10.191, 11.098], [1.393, 5.549, 3.427], [2.106, 7.557, 5.4], [6.89, 2.73, 2.209], [5.642, 6.378, 2.785], [3.911, 4.962, 8.448], [7.055, 2.943, 8.042], [10.552, 7.923, 0.02], [9.133, 0.756, 3.07], [8.189, 9.41, 2.776], [0.975, 8.208, 2.538]], "Ta": [[9.984, 6.884, 7.166], [8.259, 3.171, 0.953], [2.915, 3.154, 7.885], [6.385, 10.645, 10.662], [5.9, 4.519, 2.147], [9.311, 1.08, 4.937], [8.744, 10.806, 1.648], [1.119, 10.087, 2.268], [5.76, 5.971, 5.071], [3.604, 8.5, 10.714], [3.206, 2.197, 2.392], [6.032, 1.374, 8.326], [0.533, 8.618, 10.218], [10.386, 10.09, 6.644], [7.26, 7.708, 2.563], [11.138, 3.99, 10.186], [5.03, 10.882, 2.58], [1.798, 5.758, 5.201], [5.371, 6.109, 8.198], [8.297, 4.202, 8.807]]}}, "structure_relaxed_by_dft": {"cubic_cell_side_angstrom": 11.254, "positions_angstrom": {"La": [[11.014, 3.281, 6.657], [10.858, 6.315, 1.911], [2.511, 0.568, 10.524], [2.969, 5.009, 10.769], [5.76, 2.219, 4.864], [9.75, 0.589, 9.642], [3.366, 7.615, 3.027], [2.203, 0.335, 5.329], [8.293, 7.729, 10.027], [2.923, 8.635, 7.28], [6.342, 9.595, 5.529], [11.196, 1.996, 2.155]], "O": [[3.962, 10.029, 5.897], [9.774, 2.904, 8.757], [4.445, 2.253, 7.148], [0.364, 10.374, 9.701], [0.982, 9.958, 6.71], [4.012, 0.857, 3.774], [3.375, 7.08, 0.786], [4.941, 0.496, 9.705], [2.011, 7.453, 9.675], [6.284, 0.324, 6.848], [6.288, 0.071, 3.892], [1.709, 1.752, 7.371], [6.054, 4.998, 6.688], [2.252, 3.163, 1.08], [3.186, 9.775, 9.33], [9.481, 5.162, 9.932], [5.473, 8.984, 3.072], [7.488, 4.945, 1.243], [10.515, 2.487, 4.495], [1.831, 9.251, 0.274], [8.942, 1.331, 0.626], [10.177, 8.186, 5.854], [6.426, 9.156, 9.489], [3.898, 5.79, 4.777], [6.635, 11.041, 1.299], [3.05, 9.951, 2.761], [10.845, 7.537, 8.574], [10.575, 10.438, 1.415], [1.657, 0.545, 1.461], [8.788, 6.712, 2.774], [6.505, 4.43, 4.192], [3.198, 2.696, 9.65], [4.401, 3.435, 3.099], [0.17, 2.146, 10.712], [1.801, 2.165, 3.671], [4.578, 7.238, 9.533], [7.614, 3.218, 10.394], [10.443, 0.785, 6.499], [8.245, 7.357, 7.638], [1.056, 4.112, 8.802], [9.147, 4.914, 7.192], [8.822, 10.468, 5.361], [7.952, 2.16, 5.507], [2.199, 4.105, 6.243], [5.098, 7.375, 6.763], [4.845, 4.442, 0.635], [4.224, 0.936, 1.27], [0.5, 10.817, 3.853], [4.709, 9.734, 0.368], [6.921, 7.399, 4.722], [6.91, 5.631, 9.187], [9.967, 3.819, 1.151], [0.065, 5.67, 6.016], [0.677, 5.201, 0.036], [7.343, 0.623, 9.422], [7.026, 7.758, 0.743], [9.457, 9.931, 8.157], [8.368, 10.118, 11.007], [1.401, 5.489, 3.371], [2.101, 7.48, 5.361], [6.828, 2.687, 2.152], [5.613, 6.344, 2.807], [3.87, 4.944, 8.338], [6.977, 2.92, 7.97], [10.473, 7.887, 0.023], [9.067, 0.795, 3.022], [8.187, 9.357, 2.762], [0.966, 8.168, 2.561]], "Ta": [[9.918, 6.815, 7.101], [8.183, 3.15, 0.883], [2.882, 3.126, 7.863], [6.341, 10.588, 10.59], [5.871, 4.486, 2.14], [9.257, 1.092, 4.895], [8.686, 10.756, 1.609], [1.105, 10.034, 2.262], [5.769, 5.931, 5.062], [3.59, 8.461, 10.702], [3.163, 2.195, 2.366], [5.942, 1.363, 8.273], [0.527, 8.564, 10.144], [10.327, 10.01, 6.569], [7.23, 7.67, 2.56], [11.043, 3.941, 10.208], [4.985, 10.829, 2.546], [1.805, 5.671, 5.151], [5.345, 6.095, 8.162], [8.2, 4.192, 8.733]]}}, "run_times": ["melt and quench on the learned potential PET-MAD-S 1.6 (with VASP's single points, to correct its pressure), 6 runs (100 to 101 atoms): 6,439 to 9,355 s each on 4 vCPUs (AMD EPYC).", "r²SCAN+rVV10 relaxation in VASP, 6 runs (100 to 101 atoms): 760 to 5,413 s each on 16 vCPUs (AMD EPYC, Intel Xeon).", "r²SCAN response to a field in VASP, 4 runs (100 atoms): 2,301 to 4,001 s each on 16 vCPUs (AMD EPYC).", "r²SCAN+rVV10 force constants in VASP, 4 runs (100 atoms): 1,024 to 2,137 s each on 16 vCPUs (AMD EPYC).", "r²SCAN+rVV10 elastic constants in VASP, 6 runs (100 to 101 atoms): 1,182 to 2,863 s each on 16 vCPUs (AMD EPYC, Intel Xeon).", "HSE06 levels in VASP, 4 runs (100 atoms): 343 to 599 s each on 16 vCPUs (AMD EPYC, Intel Xeon).", "r²SCAN optical spectrum in VASP, 4 runs (100 atoms): 836 to 1,903 s each on 16 vCPUs (AMD EPYC, Intel Xeon)."]}